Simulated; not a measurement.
{"formula": "LiNdTiO4", "space_group": "P4/nmm", "property": "band gap under pressure", "method": {"name": "r²SCAN, from cells of slightly less and more volume with the shape and atoms relaxed, at 0 K", "program": "our DFT code", "known_error": "In our tests of r²SCAN on nine mostly stiff crystals without moments, the gap's dE/d ln V was on average 1.0 eV from the measured one and its dE/dP 7 meV per GPa, though a soft crystal's error per GPa can be many times that; none of those tests used our PAW files with 4f in the core."}, "notes": ["With 4f held in the core, the band edges are those of the other electrons, and the real crystal may have a 4f level between them.", "The remaining notes are on the crystal's structure and ground state.", "Nd is calculated as trivalent, with its 4f electrons held in the core, so their moment and levels are left out. Its PAW file is pslibrary's, regenerated with an added f projector that was set by agreement with VASP.", "The gap in r²SCAN is usually too narrow, but the 4f levels that are left out, above all Pr's and Tb's, can really lie inside a wide gap, and make the real one narrower still."], "structure": {"origin_choice": 2, "cell": {"a": 3.712, "c": 12.152}, "sites": [["Li", "2a", 0.75, 0.25, 0], ["Nd", "2c", 0.25, 0.25, 0.3833], ["Ti", "2c", 0.25, 0.25, 0.7925], ["O", "2c", 0.25, 0.25, 0.576], ["O", "2c", 0.25, 0.25, 0.939], ["O", "4f", 0.75, 0.25, 0.2485]], "relaxed_in": "r²SCAN", "starting_structure": "a calculated one from the Materials Project"}, "values": {"gap_slope_with_pressure_meV_per_GPa": 23.8, "gap_slope_with_log_volume_eV": -3.1, "least_direct_gap_slope_with_log_volume_eV": -3.03, "hydrostatic_bulk_modulus_GPa": 130}, "ground_state": {"method": "r²SCAN", "program": "our DFT code", "energy_above_hull_meV_per_atom": 14, "band_gap_eV": 2.87, "magnetic_order_without_4f_moments": "none"}, "notes_on_the_results": {"notes": ["With 2% less and more volume (steps of 0.02 in ln V), and the shape and atoms relaxed, the pressure changes by +2.66 and −2.54 GPa, which is a bulk modulus of 130 GPa. Each 1% of volume changes a by 0.16% and c by 0.69%.", "The r²SCAN gap changes by +61 meV when squeezed and by −63 meV when stretched, so dE/d ln V is −3.10 eV and dE/dP is 23.8 meV per GPa.", "The least direct gap changes by +60 meV when squeezed and by −61 meV when stretched, so its dE/d ln V is −3.03 eV and its dE/dP is 23.3 meV per GPa."]}, "run_times": {"this_property": ["Our DFT code, r²SCAN relaxation in a fixed cell, 7 runs (14 atoms, 256 k-points): from 8 s (2 steps) to 24 s (6 steps) on 16 vCPUs (AMD EPYC), summing to 99 s.", "Our DFT code, r²SCAN single point with band energies, 3 runs (14 atoms, 50 k-points): from 7 s to 8 s (both of those: bands at 24 k-points) on 4 vCPUs (AMD EPYC), summing to 23 s.", "Together these used 28 vCPU-minutes."]}}